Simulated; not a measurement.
{"title": "Si₂H₅* → SiH₂* + SiH₃*, at the two atoms of one dimer (Si–Si₂H₅ and Si–H) on Si₀.₅Ge₀.₅(001)-2×1, strained to the lattice of Si (−2.0%)", "sort": "decomposition of an adsorbed fragment", "process": "epitaxy on Si₀.₅Ge₀.₅ from the vapour, or its doping, pretreatment or contamination", "equation": "Si₂H₅* → SiH₂* + SiH₃*", "surface": "Si₀.₅Ge₀.₅(001)-2×1, strained to the lattice of Si (−2.0%): rows of dimers, eight to a cell. It is clean but for the reacting site. The site is the two atoms of one dimer (Si and Si), of which the first bears Si₂H₅ and the second H. In the equation, * marks a group on the surface.", "series": [{"series": "decomposition of an adsorbed fragment, as the reaction changes (crystal: Si₀.₅Ge₀.₅; face: (001)-2×1; cover of the other sites: none; site: the two atoms of one dimer; other atom's group: H; strain: that of growth on Si)", "what_changes": "the reaction", "here": "Si₂H₅* → SiH₂* + SiH₃*, at the two atoms of one dimer (Si–Si₂H₅ and Si–H)"}, {"series": "decomposition of an adsorbed fragment, as the crystal changes (reaction: Si₂H₅* → SiH₂* + SiH₃*; face: (001)-2×1; cover of the other sites: none; other atom's group: H; strain: that of growth on Si; at the two atoms of one dimer (Si–Si₂H₅ and Si–H))", "what_changes": "the crystal", "here": "Si₀.₅Ge₀.₅"}], "method": {"slab": "The slab has 7 atomic layers, and was built, before its strain, at the weighted mean of the r²SCAN+rVV10 lattice constants of Si and Ge. Its atoms are in one fixed random arrangement, apart from the site's, and other arrangements would give other values. Its lowest two layers are held, as is the underside's ending of H. The top's reconstruction and cover were chosen, and weren't tested against others. For this record DFT relaxed all but the 64 held atoms of the slab's 152 (Ge₅₅Si₅₉H₃₈), in a periodic cell of 15.37 by 15.37 Å at 90° (2.36 nm²) that is 25 Å high.", "dft": "Plane-wave PAW DFT in our DFT code, with a cutoff of 510 eV (around which the plane waves fade out), the single k-point (0.25, 0.25), Gaussian smearing of 0.02 eV and a dipole correction. Structures were converged on r²SCAN+rVV10's own forces, to 0.03 eV/Å unless a doubt says otherwise, by our optimiser, in which a learned potential only chooses the next point. Each energy is then a single point with a search for lower electronic states, magnetic ones included. The values in HSE06-D3(BJ), rev-vdW-DF2 and RPBE are such single points on r²SCAN+rVV10's structures, and not those methods' own minima or saddles. RPBE has no dispersion term, so can put a state that dispersion binds, as it does a large adsorbed molecule, far too high.", "search": "Paths were searched with the potential PET-MAD (PET-MAD-S 1.6, learned from r²SCAN without spin), with D3(BJ) added. From 13 choices of reacting atoms it relaxed 102 poses with the bonds half made, tried to climb from 20 of them to saddles, and drove the bonds from 26 other starts, and found 4 paths, repeats included. The choices were of these sorts: the group's SiH₃ moves to a surface Ge atom that is two bonds from its site, and its Si atom bonds to a surface Si atom that is bonded to its site; the group's SiH₃ moves to a surface Ge atom that is two bonds from its site, and its Si atom bonds to a surface Si atom that is two bonds from its site; the group's SiH₃ moves to a surface Ge atom that is two bonds from its site, and its Si atom bonds to a surface Si atom that is three or more bonds from its site; the group's SiH₃ moves to a surface Si atom that is two bonds from its site, and its Si atom bonds to a surface Si atom that is bonded to its site; the group's SiH₃ moves to a surface Si atom that is two bonds from its site, and its Si atom bonds to a surface Ge atom that is two bonds from its site; the group's SiH₃ moves to a surface Si atom that is two bonds from its site, and its Si atom bonds to a surface Si atom that is three or more bonds from its site; the group's SiH₃ moves to a surface Si atom that is three or more bonds from its site, and its Si atom bonds to a surface Si atom that is bonded to its site; the group's SiH₃ moves to a surface Si atom that is three or more bonds from its site, and its Si atom bonds to a surface Ge atom that is two bonds from its site; and 2 more. 3 of the lowest paths were then tried in DFT. The record gives one that runs downhill from the gas if there is one, and otherwise the lowest, preferring those without side reactions. Each saddle has a negative curvature in DFT, and was followed down on both sides. A lower path, or another reaction altogether, may exist.", "zero_point_terms": "They are harmonic, from the vibrations of 16 atoms at and around the reacting bonds, with all the others held. Each is for r²SCAN+rVV10's own states, and needn't suit a method whose value is between others.", "warnings": "The optimiser's points go through the program's interface for dynamics, which can warn of a trajectory's energy whenever the search jumps to an unrelated structure. A real change of electronic state at a given structure shows against its single point, and is then listed as a doubt."}, "known_errors": ["This sort of step missed our check against measurements. Against a barrier that we estimated from the measured lifetime of SiH₃ on Si(001) and an assumed prefactor, with zero-point terms added and the lowest of our mechanisms, r²SCAN+rVV10 was 0.34 eV too low (36% of its size). On the same structures the error was 0.34 eV (37%) in HSE06-D3(BJ), 0.53 eV (56%) in rev-vdW-DF2, 0.40 eV (43%) in RPBE.", "In 94 random steps of this kind, a second search with two to four times the tries found a path more than 0.1 eV lower, or one with no barrier, in 6, where barriers averaged 1.0 eV. Six slower ones hadn't ended, and neither search can find a mechanism that wasn't among its routes.", "On our structures, mostly of non-metals, VASP's single points repeated 133 of r²SCAN+rVV10's barriers to 0.008 eV on average (1% of their mean size), and 159 reaction energies to 0.012 eV (1%). A finer k-mesh moved such values by under 0.01 eV on average (under 1%), and by 0.17 eV at most.", "Energies are electronic ones, extrapolated to no smearing, with no zero-point, thermal or entropy terms and no spin–orbit coupling. They hold for this slab and coverage, and the slab's size wasn't varied for this case."], "doubts": ["Some of these results are doubtful; see the notes after them."], "reacting_bonds": {"site_and_mechanism": "the group's SiH₃ moves to a surface Si atom that is two bonds from its site, and its Si atom bonds to a surface Ge atom that is two bonds from its site", "bonds_to_form": ["Si147–Si15", "Si146–Ge7"], "bonds_to_break": ["Si146–Si147"]}, "outcome": "One saddle was found on the path.", "values": [{"quantity": "barrier"}, {"quantity": "reverse barrier, with further reactions"}, {"quantity": "reaction energy, with further reactions"}, {"quantity": "reaction energy to the lowest product found", "definition": "The same equation's energy, to the lowest product of a separate search over sites and conformers, which was built by rule and relaxed by DFT. No path to that product was calculated. This case's series take this value. Its route or site, before it relaxed: the group's Si atom bridges to a Si atom of the next dimer along the row, and what it loses takes that dimer's other atom. In it Si15 is bonded to Si27, Si31, Si146 and Ge16; Ge16 is bonded to Si147, Ge28, Si15 and Ge32; Si146 is bonded to H152, H151, Si15 and Si11; Si147 is bonded to H150, H148, H149 and Ge16.", "eV": {"r²SCAN+rVV10": -0.81, "HSE06-D3(BJ)": -0.8, "rev-vdW-DF2": -0.64, "RPBE": -0.65}, "agreement": "The slab's 3 methods with dispersion agree on the sign, and span 0.17 eV, or 21% of r²SCAN+rVV10's value. RPBE, without dispersion, has the same sign as r²SCAN+rVV10."}], "notes": ["The path was built on another form of the surface, to which the potential relaxed it. In DFT that lies 0.03 eV above the prepared one, whose place it takes as the reference.", "HSE06-D3(BJ)'s values are less sure, since the program warned of the surface before the step, the path's start, the saddle and the path's end (dispersion reference change)."], "states": {"about": "All of these are r²SCAN+rVV10's, unless a key names another method. An atom's number is its place in the cell, and a bonded neighbour is any atom within about 1.3 times the sum of the covalent radii, which at a saddle can be a mere contact. Energies count from the surface before the step, with any arriving gas far away. An imaginary wavenumber is from DFT's curvature along a direction that the optimiser's model gave, so its size is a lower limit. Stiff vibrations are the harmonic ones above 1300 cm⁻¹, of the atoms around the reacting bonds alone. Bader's charges are left out where their basins were doubtful, and on a slab with covalent bonds between like atoms, where their signs can mislead. Löwdin's are on another scale, and are too positive by the electrons that their orbitals miss, as their mean shows. A slab's gap and edges are those of the whole thin slab at its k-points, surface states and underside included, so they aren't the material's own. Those points omit Γ, so they can overstate even the slab's gap, and serve only to compare states. The dipole is the whole cell's, and is positive where its positive end is on top.", "in_order": [{"state": "the surface before the step", "is": "a minimum", "energy_eV": 0.0, "lengths_Å": {"Si147–Si15": 3.24, "Si146–Ge7": 4.74, "Si146–Si147": 2.35}, "stiff_vibrations_per_cm": [1843, 2174, 2201, 2205, 2232], "bonded_neighbours_Å": {"Ge7": "Si8 2.43, Ge23 2.51, Ge19 2.51", "Si15": "H150 1.78, Si31 2.34, Si27 2.34, Ge16 2.46", "Si146": "H152 1.49, H151 1.49, Si11 2.34, Si147 2.35", "Si147": "H149 1.48, H148 1.48, H150 1.56, Si146 2.35"}, "loewdin_charges_e": {"Ge7": -0.13, "Si15": 0.26, "Si146": 0.26, "Si147": 0.5, "mean of all atoms": 0.04}, "gap_eV": {"r²SCAN+rVV10": 0.78, "HSE06-D3(BJ)": 1.16}, "band_edges_from_the_vacuum_eV": {"r²SCAN+rVV10": {"highest_filled": -4.98, "lowest_empty": -4.2}, "HSE06-D3(BJ)": {"highest_filled": -5.13, "lowest_empty": -3.97}}, "dipole_e_Å": 0.14}, {"state": "the path's start", "is": "a minimum", "energy_eV": -0.03, "lengths_Å": {"Si147–Si15": 3.09, "Si146–Ge7": 4.76, "Si146–Si147": 2.35}, "stiff_vibrations_per_cm": [1767, 2178, 2198, 2206, 2221], "bonded_neighbours_Å": {"Ge7": "Si8 2.43, Ge23 2.51, Ge19 2.51", "Si15": "H150 1.79, Si31 2.34, Si27 2.35, Ge16 2.46", "Si146": "H152 1.49, H151 1.49, Si11 2.34, Si147 2.35", "Si147": "H148 1.48, H149 1.49, H150 1.57, Si146 2.35"}, "loewdin_charges_e": {"Ge7": -0.13, "Si15": 0.26, "Si146": 0.27, "Si147": 0.49, "mean of all atoms": 0.04}, "gap_eV": {"r²SCAN+rVV10": 0.78, "HSE06-D3(BJ)": 1.16}, "dipole_e_Å": 0.11}, {"state": "the saddle", "is": "a saddle", "energy_eV": 1.88, "lengths_Å": {"Si147–Si15": 3.0, "Si146–Ge7": 2.76, "Si146–Si147": 3.27}, "angles_deg": {"Si146–Si147–Si15": 117, "Si147–Si146–Ge7": 153}, "imaginary_wavenumber_per_cm": 143, "stiff_vibrations_per_cm": [1618, 2059, 2085, 2168, 2198], "bonded_neighbours_Å": {"Ge7": "Si8 2.42, Si146 2.76, Ge23 2.47, Ge19 2.58", "Si15": "H150 1.63, Si27 2.35, Si31 2.38, Ge16 2.49", "Si146": "H152 1.49, H151 1.49, Si11 2.32, Ge7 2.76", "Si147": "H148 1.51, H149 1.51, H150 1.71"}, "loewdin_charges_e": {"Ge7": -0.12, "Si15": 0.25, "Si146": 0.36, "Si147": 0.24, "mean of all atoms": 0.04}, "gap_eV": {"r²SCAN+rVV10": 0.77, "HSE06-D3(BJ)": 1.15}, "dipole_e_Å": -0.07}, {"state": "the path's end", "is": "a minimum", "energy_eV": 1.54, "lengths_Å": {"Si147–Si15": 2.57, "Si146–Ge7": 2.46, "Si146–Si147": 3.85}, "stiff_vibrations_per_cm": [1609, 2108, 2129, 2136, 2162], "bonded_neighbours_Å": {"Ge7": "Si8 2.37, Si146 2.46, Ge23 2.47, Ge19 2.52", "Si15": "H150 1.61, Si27 2.40, Si31 2.41, Si147 2.57, Ge16 2.47", "Si146": "H151 1.49, H152 1.50, Si11 2.44, Ge7 2.46", "Si147": "H148 1.50, H149 1.50, H150 1.77, Si15 2.57, Si11 2.57"}, "loewdin_charges_e": {"Ge7": -0.07, "Si15": 0.17, "Si146": 0.36, "Si147": 0.35, "mean of all atoms": 0.04}, "gap_eV": {"r²SCAN+rVV10": 0.52, "HSE06-D3(BJ)": 0.85}, "dipole_e_Å": -0.03, "other_bonds_since_the_reactants": "Si11–Si147 formed"}]}, "structures": {"about": "Positions in Å of the reacting groups and the atoms that hold them, with the vacuum along +z. The slab is periodic in its plane, so two bonded atoms may be printed a cell apart. The minima and saddles are r²SCAN+rVV10's.", "the path's start": "Ge7 8.30 3.83 15.80; Si8 10.54 3.83 14.88; Si11 8.45 7.76 15.27; Si15 8.77 11.50 15.01; Ge16 11.14 11.57 15.68; Ge19 7.78 2.00 14.15; Ge23 7.83 5.70 14.20; Si27 7.87 9.61 13.95; Si31 7.82 13.40 14.04; Si146 7.55 8.26 17.37; Si147 6.95 10.53 17.32; H148 5.78 10.79 16.45; H149 6.80 11.25 18.61; H150 8.10 11.38 16.67; H151 6.26 7.56 17.62; H152 8.46 8.02 18.53", "the saddle": "Ge7 8.32 4.15 15.68; Si8 10.60 3.92 14.90; Si11 8.49 7.65 15.17; Si15 8.65 11.43 15.24; Ge16 11.09 11.55 15.74; Ge19 7.71 2.06 14.28; Ge23 7.88 5.76 13.86; Si27 7.86 9.60 14.00; Si31 7.80 13.36 14.12; Si146 7.83 6.48 17.07; Si147 7.30 9.70 17.28; H148 6.02 9.84 16.49; H149 6.95 10.48 18.52; H150 7.94 11.17 16.68; H151 6.36 6.43 17.30; H152 8.54 6.58 18.37", "the path's end": "Ge7 8.43 4.04 15.47; Si8 10.73 3.90 14.90; Si11 8.49 7.71 15.55; Si15 8.71 11.36 15.27; Ge16 11.14 11.54 15.73; Ge19 7.72 1.95 14.24; Ge23 7.85 5.89 13.93; Si27 7.84 9.50 14.03; Si31 7.82 13.28 14.11; Si146 7.85 5.86 17.01; Si147 8.03 9.70 17.10; H148 6.54 9.68 17.14; H149 8.45 10.10 18.49; H150 7.91 11.42 16.67; H151 6.36 5.83 17.02; H152 8.30 5.80 18.44"}, "notes_on_the_results": {"doubts": ["At the path's end an H atom bridges one of the new bonds. The equation's product has no such bridge, and the way on to it wasn't calculated.", "The program warned of the lowest product in HSE06-D3(BJ) (dispersion reference change).", "By the path's end, Si15–H150 formed too. The equation doesn't show that, and the energies include it.", "Another proposed path, which might be lower, came to nothing in DFT. A fragment took another site first."]}, "run_times": ["relaxations with the learned potential PET-MAD and D3(BJ) (152 atoms): 79 s on 8 vCPUs (AMD EPYC).", "r²SCAN+rVV10 relaxation in our DFT code, with the learned potential PET-MAD choosing the steps, 20 runs (152 to 154 atoms): 67 to 440 s each on 16 vCPUs (AMD EPYC, Intel Xeon).", "r²SCAN+rVV10 single point in our DFT code, with a search for lower electronic states, 22 runs (152 atoms): 208 to 652 s each on 16 vCPUs (AMD EPYC, Intel Xeon).", "search for the step's paths with the learned potential PET-MAD and D3(BJ) (152 atoms): 6,782 s on 16 vCPUs (AMD EPYC).", "r²SCAN+rVV10 search for saddles and their ends in our DFT code, with the learned potential PET-MAD choosing the steps (152 atoms): 3,163 s on 16 vCPUs (AMD EPYC).", "rev-vdW-DF2 single point in our DFT code, with a search for lower electronic states, 2 runs (152 atoms): 93 to 107 s each on 16 vCPUs (AMD EPYC).", "RPBE single point in our DFT code, with a search for lower electronic states, 2 runs (152 atoms): 80 to 104 s each on 16 vCPUs (AMD EPYC).", "HSE06-D3(BJ) single point in our DFT code, with a search for lower electronic states, 2 runs (152 atoms): 28 to 33 s each on one H100.", "rev-vdW-DF2 single points on 3 structures in our DFT code, with a search for lower electronic states (152 atoms): 311 s on 16 vCPUs (AMD EPYC).", "RPBE single points on 3 structures in our DFT code, with a search for lower electronic states (152 atoms): 288 s on 16 vCPUs (AMD EPYC).", "HSE06-D3(BJ) single points on 3 structures in our DFT code, with a search for lower electronic states (152 atoms): 97 s on one H100.", "r²SCAN+rVV10 force constants by finite differences in our DFT code, 4 runs (152 atoms): 1,302 to 1,886 s each on 16 vCPUs (AMD EPYC).", "search for the lowest product with the learned potential PET-MAD and D3(BJ) (152 atoms): 483 s on 16 vCPUs (Intel Xeon)."]}